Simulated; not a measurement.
{"formula": "GaAl2P3", "space_group": "Cc", "property": "vacancy", "of": {"defect": "Al vacancy", "site": ["Al", "4a", 0.4996, 0.0834, 0.5], "charge": 0}, "method": {"name": "r²SCAN supercell, relaxed in a fixed cell", "program": "dft", "known_error": "In 25 pure metals the vacancy's energy was 0.3 eV from the measured one on average and up to 1.1 eV off, and five vacancies other than O's in compounds with a gap were 0.2 to 1.1 eV too low; no alloy or metallic compound was checked, and of magnetic compounds only two oxides, whose O vacancies were 0.3 and 0.9 eV too high."}, "notes": ["It is in a supercell of 60 atoms that repeats every 10.9 Å.", "In the compound the chemical potential of Al is at most its element's, and wherever it is lower, the vacancy costs less by as much.", "Only the neutral defect was calculated, though in a crystal with a gap a charged one may cost less.", "An element's sites are numbered in the order in which the structure lists them.", "The remaining notes are on the crystal's structure and ground state.", "The gap in r²SCAN is typically 20 to 30% too narrow, by our tests."], "values": {"formation_energy_with_its_atom_put_in_its_element_eV": 5.38, "the_same_with_no_atom_moved_eV": 5.42, "element_as": "fcc Al (space group Fm-3m)", "change_of_net_moment_muB": 3.0}, "structure": {"cell": {"a": 6.702, "b": 11.606, "c": 6.701, "beta": 109.48}, "sites": [["Ga", "4a", 0, 0.083, 0], ["Al", "4a", 0.0002, 0.2499, 0.5001], ["Al", "4a", 0.4996, 0.0834, 0.5], ["P", "4a", 0.3749, 0.4168, 0.1252], ["P", "4a", 0.3752, 0.2503, 0.6251], ["P", "4a", 0.3749, 0.0834, 0.125]], "relaxed_in": "r²SCAN", "starting_structure": "a calculated one from the Alexandria database"}, "ground_state": {"method": "r²SCAN", "program": "dft", "energy_above_hull_meV_per_atom": 3, "magnetic_order": "none"}, "notes_on_the_results": {"notes": ["Of the sites that DFT relaxed, the cheapest is Al2.", "Relaxing moves the nearest atoms: 4 P by 0.01 Å inwards on average.", "The crystal's gap in r²SCAN is 1.92 eV, and the vacancy leaves 3.0 empty states in it, about 0.6 eV above the valence band (from 0.4 to 0.9 eV in this cell).", "A learned potential (PET-OMat) gave DFT its first guesses, and found no other low minimum by pushing the atoms around this vacancy. Eight further starting structures for DFT had a new bond between two of the vacancy's anions. Those gave no clearly lower form. Also relaxed: Al1, at the same energy (its largest move is Ga's 0.04 Å)."]}, "run_times": {"this_property": ["The learned potential PET-OMat, relaxations of a supercell with a vacancy (59 atoms, 2 defect positions): 34 s on 16 vCPUs (AMD EPYC).", "r²SCAN relaxation in a fixed cell, 2 runs (59 atoms, 6 k-points, 5 steps): 33 to 53 s each on 4 vCPUs.", "r²SCAN relaxation in a fixed cell, 19 runs (6 k-points): from 17 s (60 atoms, 4 steps) to 58 s (59 atoms, spin-polarised, 5 steps) on 16 vCPUs (AMD EPYC), summing to 12 min.", "r²SCAN single point, 6 runs: from 9 s (12 atoms, 30 k-points) to 83 s (59 atoms, 6 k-points, spin-polarised) on 4 vCPUs, summing to 5.0 min.", "r²SCAN single point, 40 runs (59 atoms, spin-polarised): from 14 s (6 k-points) to 47 s (18 k-points) on 16 vCPUs, summing to 18 min.", "Together these used 8.5 vCPU-hours.", "Its runs, timed or not, include those on the perfect crystal, but not any shared ones behind its element's energy."]}}